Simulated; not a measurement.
{"formula": "SrPdZn2", "space_group": "R3m", "property": "optical response and colour of a metal", "method": {"name": "r²SCAN", "program": "dft", "known_error": "In our tests on 21 metals, its reflectance near 633 nm missed the measured one by 4 percentage points in the median, but by 19 to 28 in copper, TiN and AuAl₂, and in an earlier test by 38 in VN."}, "notes": ["The spectrum is that of independent particles, without local fields or spin–orbit coupling. The free electrons' damping isn't calculated, but taken as 0.1 eV. The transitions between bands are smeared by 0.1 eV, and their lifetimes, which would smooth peaks and dips, are left out.", "A reflectance is a flat surface's at normal incidence, and the colour is that of its mirror reflection in daylight. They and ε are means over polarisations. The film is free-standing and has that mean ε, and the sunlight is AM1.5G. The sphere is far smaller than the wavelength, and a value for a range is a mean over photon energy.", "The lowest plasmon is taken as the first energy at which ε₁ rises through zero with an ε₂ under 2, or under 5 if that zero is sharp. The strongest peak of energy loss can lie far higher."], "values": {"unscreened_plasma_energy_of_free_electrons_eV": 5.67, "least_unscreened_plasma_energy_over_polarisations_eV": 3.32, "polarisation_of_plasmon_and_onset": "across c", "lowest_plasmon_eV": 6.84, "interband_onset_eV": null, "reflectance_percent": {"450 nm": 51, "550 nm": 64, "633 nm": 70, "650 nm": 71}, "permittivity_at_633_nm": {"ε1": -9.9, "ε2": 5.4}, "interband_ε2": {"0.5 eV": 79, "0.75 eV": 34, "1 eV": 28, "1.25 eV": 15, "1.5 eV": 8.7, "2 eV": 4.9, "3 eV": 4.7, "5 eV": 3.6}, "plasmonic_quality_−ε1/ε2_at_633_nm": 1.8, "colour_CIELAB": {"L*": 84, "a*": -1, "b*": 12, "C*": 12}, "sunlight_absorbed_by_an_opaque_piece_percent": 29, "daylight_through_a_10_nm_film_percent": 55, "width_of_hyperbolic_range_eV": 0.0, "absorption_of_a_small_sphere_in_water_um2_per_um3": {"400 to 700 nm": 38, "700 to 1350 nm": 5.0}, "mean_interband_ε2_from_800_to_2500_nm": 29}, "structure": {"cell": {"a": 4.401, "c": 16.119}, "sites": [["Sr", "3a", 0, 0, 0], ["Pd", "3a", 0, 0, 0.1912], ["Zn", "3a", 0, 0, 0.5136], ["Zn", "3a", 0, 0, 0.8094]], "relaxed_in": "r²SCAN", "starting_structure": "a calculated one from the Alexandria database"}, "ground_state": {"method": "r²SCAN", "program": "dft", "energy_above_hull_meV_per_atom": 10, "magnetic_order": "none"}, "notes_on_the_results": {"notes": ["The free electrons' plasma energy is 5.67 eV (6.5 across c and 3.3 along c). The plasmon is given for light polarised across c, where the crystal conducts best. That polarisation's ε₁ first rises through zero at 4.01 eV, but with an ε₂ of 4.0 that is too damped to count as a plasmon. With such a loss a zero counts only if its width is under a fifth of its energy, and this one's width is 1.74 eV. The lowest zero that is sharp, or has little loss, is the plasmon at 6.84 eV. By axis, the lowest plasmons are: 6.84 eV (a zero at 4.01 eV is too damped) across c and none under 8 eV (a zero at 0.78 eV is too damped) along c.", "Up to 8 eV, the mean ε₂ of the transitions between bands has local peaks of 80 at 0.5 eV, 5.5 at 4.2 eV and 3.0 at 7.6 eV. For light polarised across c, the ε₂ of the transitions between bands is already over 1 at 0.3 eV, the lowest energy that is looked at, so no onset is given. A clear window, in which it stays under 1 just above the plasmon, is looked for only where the plasmon lies under 5 eV.", "At 633 nm, by axis, ε is −14 + 4.8i across c and −1.2 + 6.7i along c. Depending on the polarisation, it reflects 85% across c and 40% along c, a contrast of 46 points by the unrounded values.", "Between 0.5 and 5 eV, a small sphere of it in water absorbs with its most prominent peak at 2.73 eV, where its cross-section for each volume is 73 μm² per μm³ and ε is −4.0 + 3.1i for the polarisation that absorbs most. By 5 eV that cross-section has risen further, to 100. The sphere's plasmon needs ε₁ near −3.5 and a small ε₂.", "From 4.21 eV to 5.57 eV, ε₁ is negative for one polarisation and positive for another, and that is the widest of several such stretches. But to count as hyperbolic it has to be larger in size than ε₂ in both, and no such range is 0.05 eV wide. Within that stretch it comes nearest at 5.10 eV, where ε is −1.8 + 3.2i across c and 2.7 + 4.7i along c."]}, "run_times": {"this_property": ["r²SCAN single point with independent-particle optics (4 atoms, 700 k-points, 175-point k-mesh for the optics, 64 bands, k·p interpolation between the k-points): 54 s on 4 vCPUs (Intel Xeon)."]}}